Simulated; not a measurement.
{"material": "amorphous Ge₂₈Se₄₆Te₂₆", "family": "infrared chalcogenide glasses", "design": {"base": "Se", "second": "Ge", "second_percent": 28, "third": "Te", "third_percent": 26, "fourth": null, "fourth_percent": 0}, "nominal_atomic_percent": {"Ge": 28.0, "Se": 46.0, "Te": 26.0}, "method": "One cell of this glass, which learned potentials quenched from the melt and DFT then relaxed. One cell's values scatter about the glass's. The melts were cooled under a load, which was chosen to bring six trial glasses near their measured densities. So fast a quench leaves more disorder than a real glass has, and the composition may really crystallise or unmix. VASP then calculated the cells in r²SCAN+rVV10 at one k-point, without spin. A cell counts as relaxed if no force is over 0.15 eV/Å. A learned potential proposes how the ions follow a strain or a field, and directions in which it slides are pinned. That can leave one cell's modulus a fifth too high. The moduli are Voigt's averages, an upper bound. Neighbours are counted within 0.4 Å of the sum of their covalent radii but not across four-membered rings, and their means are over the atoms. The mean bond length averages each kind of bond's median. The formation energy is from the elements' crystals and molecules, whose runs had their own cutoff and k-meshes, with no correction. The electrons' responses are plain r²SCAN's. The spectrum is of independent electrons on a finer mesh, with the empty bands raised by HSE06's shift. Tauc's line is fitted where α is 100,000 to 400,000 per cm. The index is at 1550 nm, from that spectrum alone. The index leaves out the defects' absorption, below the Tauc gap or under 0.25 eV in r²SCAN. A nearly gapless cell's index can be a fifth from the others'.", "check_against_measurements": {"summary": "Against measurements on chalcogenide films and glasses, this method's mean error, and its root-mean-square error in a change, were: density 3% low and 4% (32 cases, and 1 with no value); Young's modulus 14% low and 20% (32 cases); index 7% high and 11% (18 cases); dielectric constant κ 4% high and 24% (8 cases, and 2 with no value); Tauc gap 22% low and 29% (27 cases). Over amorphous materials of all sorts, they were 1% high and 2% for 50 bond lengths, and 1% high and 13% for 53 coordination numbers. Between like materials the Tauc gap did no better than predicting no change. There were too few cases to judge dielectric constant κ. No formation energy or thermal conductivity was compared.", "properties": {"density": {"bar": "met", "least_change_taken_as_resolved": "10%"}, "Young's modulus": {"bar": "missed, with an error in a change of 20%, against a bar of 13% and 44% for predicting no change", "least_change_taken_as_resolved": "22%"}, "refractive index": {"bar": "missed, with an error in a change of 11%, against a bar of 3.5% and 22% for predicting no change", "least_change_taken_as_resolved": "13%"}, "mean bond length": {"bar": "missed, with an error in a change of 2.7% among films, against a bar of 2% and 22% for predicting no change", "least_change_taken_as_resolved": "4%"}, "mean coordination number": {"bar": "missed, with an error in a change of 13% (15% among films), against a bar of 10% and 69% for predicting no change", "least_change_taken_as_resolved": "17%"}}, "failed": {"Tauc gap, between like materials": "an error in a change of 29%, against a bar of 9% and 24% for predicting no change"}}, "atoms_in_the_cell": {"Ge": 28, "Se": 46, "Te": 26}, "density_g_per_cm3": 4.732, "youngs_modulus_gpa": 17.14, "mean_coordination": 2.6, "mean_bond_length_angstrom": 2.485, "formation_energy_ev_per_atom": -0.104, "static_dielectric_constant": 12.876, "refractive_index": 3.05, "tauc_gap_ev": 0.865, "bulk_modulus_gpa": 13.794, "shear_modulus_gpa": 6.629, "electronic_dielectric_constant": 8.633, "hse06_gap_between_levels_at_gamma_ev": 0.943, "failures": [], "structure_from_the_learned_potential": {"cubic_cell_side_angstrom": 14.641, "positions_angstrom": {"Ge": [[3.608, 14.182, 11.843], [0.246, 4.4, 0.066], [13.365, 9.621, 13.223], [2.059, 9.916, 7.525], [1.845, 12.374, 2.912], [0.486, 3.802, 8.625], [10.65, 10.004, 6.886], [1.096, 1.321, 1.984], [12.303, 3.096, 1.969], [4.106, 13.198, 5.704], [4.808, 14.069, 2.288], [13.916, 2.578, 5.174], [0.948, 9.454, 4.785], [6.323, 2.119, 2.133], [9.929, 12.918, 4.907], [0.389, 4.822, 11.784], [8.714, 12.613, 8.362], [13.451, 1.832, 8.469], [6.785, 6.248, 11.122], [0.875, 0.939, 11.096], [8.67, 4.077, 2.136], [10.467, 9.683, 3.347], [9.116, 3.707, 10.168], [9.107, 8.161, 11.911], [3.788, 1.783, 8.376], [11.406, 10.794, 10.408], [14.002, 10.14, 1.613], [11.413, 4.391, 7.583]], "Se": [[0.809, 9.714, 14.391], [14.409, 0.696, 6.634], [1.981, 7.884, 6.233], [9.777, 10.449, 12.139], [6.954, 7.837, 12.907], [5.666, 12.665, 3.978], [1.028, 3.062, 3.781], [7.754, 4.249, 12.031], [11.719, 2.621, 4.245], [10.563, 8.22, 5.384], [13.419, 1.263, 1.069], [11.227, 2.008, 7.648], [13.437, 11.336, 11.556], [1.365, 6.125, 13.443], [8.624, 11.26, 3.884], [10.264, 3.067, 0.713], [13.394, 3.637, 12.959], [0.176, 5.921, 9.703], [2.708, 10.24, 3.417], [1.525, 14.413, 13.025], [11.805, 9.106, 8.791], [4.206, 1.604, 3.047], [8.408, 10.447, 7.533], [6.783, 13.173, 9.606], [13.269, 0.65, 10.522], [9.524, 6.095, 3.031], [8.784, 14.203, 6.563], [6.579, 0.091, 0.852], [0.277, 11.035, 6.433], [10.546, 14.418, 3.173], [1.892, 3.086, 10.961], [11.948, 9.886, 0.456], [5.33, 2.712, 10.004], [2.487, 3.498, 7.322], [4.264, 11.919, 12.062], [14.173, 12.378, 2.395], [13.416, 5.209, 1.741], [3.143, 12.995, 1.005], [2.09, 3.063, 0.535], [6.687, 4.037, 0.783], [12.755, 7.657, 12.002], [10.851, 12.887, 9.458], [7.887, 2.607, 3.848], [11.817, 11.814, 5.829], [2.085, 13.957, 4.67], [13.922, 8.54, 3.381]], "Te": [[2.473, 14.32, 9.357], [6.845, 10.758, 0.571], [13.744, 4.934, 6.424], [6.272, 8.736, 3.852], [8.664, 0.629, 12.897], [9.981, 12.736, 1.271], [4.368, 6.016, 10.209], [5.356, 0.673, 6.678], [9.586, 1.154, 10.405], [1.67, 9.495, 10.074], [10.782, 6.688, 13.274], [4.334, 11.227, 7.436], [6.806, 11.846, 11.943], [8.408, 7.446, 9.52], [5.312, 1.474, 12.312], [4.306, 8.843, 10.31], [6.166, 6.618, 5.422], [11.032, 14.041, 13.746], [4.758, 6.972, 0.525], [7.736, 3.658, 7.915], [11.392, 4.996, 10.084], [9.328, 5.252, 6.328], [8.37, 8.161, 1.905], [2.896, 6.682, 2.608], [4.207, 4.942, 4.156], [4.371, 9.639, 0.16]]}}, "structure_relaxed_by_dft": {"cubic_cell_side_angstrom": 14.663, "positions_angstrom": {"Ge": [[3.552, 14.175, 12.009], [0.238, 4.388, 0.042], [13.424, 9.634, 13.266], [2.131, 9.983, 7.636], [1.874, 12.449, 2.946], [0.435, 3.759, 8.608], [10.817, 9.938, 6.842], [1.051, 1.36, 1.986], [12.293, 3.195, 1.927], [4.103, 13.237, 5.719], [4.817, 14.157, 2.302], [13.861, 2.64, 5.128], [1.004, 9.545, 4.886], [6.313, 2.183, 2.1], [9.964, 12.856, 4.856], [0.281, 4.842, 11.762], [8.79, 12.481, 8.36], [13.381, 1.857, 8.441], [6.794, 6.22, 11.199], [0.75, 0.954, 11.181], [8.679, 4.115, 2.061], [10.519, 9.659, 3.3], [9.107, 3.664, 10.175], [9.079, 8.223, 11.913], [3.76, 1.712, 8.438], [11.486, 10.795, 10.394], [14.132, 10.161, 1.621], [11.389, 4.486, 7.608]], "Se": [[0.89, 9.733, 14.393], [14.314, 0.733, 6.573], [2.038, 7.958, 6.315], [9.836, 10.484, 12.139], [7.011, 7.775, 13.028], [5.698, 12.75, 3.996], [0.954, 3.151, 3.744], [7.725, 4.186, 12.068], [11.67, 2.728, 4.19], [10.793, 8.141, 5.349], [13.42, 1.382, 0.997], [11.175, 2.096, 7.567], [13.478, 11.361, 11.602], [1.331, 6.106, 13.405], [8.643, 11.182, 3.863], [10.277, 3.086, 0.653], [13.398, 3.548, 12.976], [0.15, 5.906, 9.643], [2.77, 10.352, 3.522], [1.335, 14.405, 13.094], [11.94, 9.087, 8.796], [4.205, 1.678, 3.052], [8.557, 10.327, 7.443], [6.941, 12.974, 9.672], [13.196, 0.638, 10.477], [9.549, 6.116, 2.984], [8.808, 14.077, 6.557], [6.568, 0.143, 0.83], [0.319, 11.107, 6.556], [10.565, 14.373, 3.144], [1.782, 3.092, 10.932], [12.045, 9.822, 0.533], [5.232, 2.78, 10.026], [2.426, 3.349, 7.304], [4.323, 11.902, 12.176], [14.24, 12.425, 2.37], [13.405, 5.305, 1.652], [3.173, 13.03, 1.029], [2.105, 3.092, 0.534], [6.664, 4.125, 0.776], [12.745, 7.718, 11.989], [10.995, 12.813, 9.289], [7.917, 2.643, 3.787], [11.907, 11.737, 5.675], [2.098, 14.054, 4.682], [14.051, 8.606, 3.437]], "Te": [[2.429, 14.34, 9.517], [6.747, 10.871, 0.595], [13.759, 4.958, 6.431], [6.241, 8.705, 3.794], [8.698, 0.65, 12.881], [9.888, 12.718, 1.206], [4.428, 6.053, 10.149], [5.377, 0.643, 6.758], [9.451, 1.101, 10.321], [1.878, 9.544, 10.191], [10.776, 6.781, 13.279], [4.395, 11.329, 7.537], [6.857, 11.789, 12.272], [8.321, 7.505, 9.544], [5.318, 1.456, 12.275], [4.544, 8.885, 10.139], [6.191, 6.741, 5.564], [11.017, 13.936, 13.721], [4.434, 6.914, 0.537], [7.769, 3.629, 7.878], [11.38, 5.018, 10.132], [9.28, 5.421, 6.41], [8.39, 8.175, 1.895], [2.916, 6.592, 2.854], [4.353, 4.918, 4.386], [4.295, 9.578, 0.132]]}}, "run_times": ["melt and quench on a learned NEP in LAMMPS, and an anneal on PET-MAD-S 1.6, 6 runs (100 atoms): 914 to 1,133 s each on 4 vCPUs (AMD EPYC).", "r²SCAN+rVV10 relaxation in VASP, 6 runs (100 atoms): 544 to 2,265 s each on 16 vCPUs (AMD EPYC, Intel Xeon).", "r²SCAN response to a field in VASP, 3 runs (100 atoms): 1,851 to 3,055 s each on 16 vCPUs (AMD EPYC, Intel Xeon).", "r²SCAN+rVV10 force constants in VASP, 3 runs (100 atoms): 550 to 769 s each on 16 vCPUs (AMD EPYC, Intel Xeon).", "r²SCAN+rVV10 elastic constants in VASP, 6 runs (100 atoms): 871 to 1,412 s each on 16 vCPUs (AMD EPYC, Intel Xeon).", "HSE06 levels in VASP, 4 runs (100 atoms): 195 to 344 s each on 16 vCPUs (AMD EPYC, Intel Xeon).", "r²SCAN optical spectrum in VASP, 4 runs (100 atoms): 481 to 797 s each on 16 vCPUs (AMD EPYC, Intel Xeon).", "r²SCAN response to a field in VASP, with no result: 96 s on 16 vCPUs (AMD EPYC)."]}